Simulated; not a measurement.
{"property": "the equilibrium shape of a monolayer island, and the repulsion between steps, from series of vicinal faces", "crystal": "fcc Ir", "terrace": "(100)", "series": ["Steps on Ir(100), by the step's direction"], "method": "Plane-wave PAW DFT in VASP 6.6.1, in r²SCAN+rVV10, PBEsol, RPBE and LDA, with the dataset Ir (made for PBE), a cutoff of 400 eV and 0.3 eV of first-order Methfessel–Paxton smearing, from which the energies are extrapolated to none. In rVV10, b is 11.95. PBEsol relaxed the atoms, keeping their symmetry, until no force passed 0.009 eV/Å, with rough real-space projectors and 16 to 65 k-points in the whole zone. Each method's energy is a single point on that structure, stretched to the method's own bulk lattice, on 80 to 325 k-points in PBEsol and as dense a mesh in the others. Each slab's energy includes a small correction for the truncation of its Ewald sum. The runs have no spin. There is no spin–orbit, zero-point or thermal term. No reconstruction was tried, though some real faces and edges have one. The slabs are about 18 Å thick.", "definitions": "A step's energy is that of a vicinal face, which is a regular staircase of steps one layer high, less that of its terraces, from flat slabs, for each length of step. Where an edge can end in several ways the lowest counts. Elastic and dipolar forces between steps add a strength over the squared width to the lone step's energy. The fit takes that form. Its ± adds in quadrature its standard error, from few points, and its change when the terraces' energy comes from the two flat slabs of the nearest thicknesses in place of a line through all. It leaves out other errors that the points share. These terraces are narrow, and electronic interactions, which can have either sign, may outweigh that term, so a strength isn't resolved if it's within about three errors of zero, or if the energies change little more with the width than in the numerical checks. The ratios and the shape use each step's widest terraces, and not the fit. The shape is Wulff's construction for a large island one layer high at 0 K, from these directions alone. At real temperatures kinks round its corners.", "known_errors": "This method missed our check against eight ratios of step energies from measured island shapes, which are at finite temperature. r²SCAN+rVV10's median error was 14% (PBEsol 12%, LDA 10%, RPBE 21%), against our mark of 5%, and 15% for guessing that all steps are alike. It was within 7% on Cu(111), Cu(100), Al(111) and Pb(111), and 22% high on Pt(111). Those figures are for Al's first slabs, which were 18 Å thick. At 24 Å, with a denser k-mesh and wider smearing, r²SCAN+rVV10's ratio for Al(111) goes from 3% low to 7% low, which puts the wrong step lowest. In PBEsol tests, steps' energies on Cu(111), Cu(100), Ru(0001), Mo(110) and Ir(111) stayed within ±1.5% in slabs 16 to 24 Å thick. Al's were up to 17% higher at 18 Å than at 24 Å with a denser k-mesh and wider smearing. From 24 to 36 Å, four of Al's then stayed within ±3%. One on Ir(110) varied by ±9% from 18 to 30 Å, one on Pb(100) by ±10% from 18 to 24 Å, and one on Pb(111) by ±13% from 18 to 36 Å. On wide terraces of Cu and Ag, a k-mesh 1.7 times as dense each way moved them by 1 to 3%. So a ratio within about 5% of one isn't resolved.", "steps": {"the step along [010]": {"vicinal_faces": ["(301)", "(401)", "(501)", "(701)"], "terraces'_widths_in_PBEsol_ang": [5.8, 7.7, 9.6, 13.4], "energies_meV_per_ang": {"r²SCAN+rVV10": [138.9, 131.3, 131.9, 133.9], "PBEsol": [146.5, 138.7, 139.2, 140.1], "RPBE": [109.7, 102.0, 103.1, 104.6], "LDA": [154.4, 146.2, 146.8, 147.7]}, "each_one's_largest_change_in_PBEsol_on_a_thinner_slab_or_a_coarser_k_mesh_meV_per_ang": [0.3, 4.1, 1.6, 4.5], "fitted_lone_step's_energy_meV_per_ang": {"r²SCAN+rVV10": "130.3 ± 8.5", "PBEsol": "136.7 ± 8.5", "RPBE": "101.2 ± 7.6", "LDA": "144.1 ± 8.6"}, "fitted_strength_of_repulsion_meV_ang": {"r²SCAN+rVV10": "234 ± 229", "PBEsol": "280 ± 219", "RPBE": "235 ± 221", "LDA": "290 ± 222"}, "sides_that_symmetry_makes_alike": 4, "share_of_the_island's_outline_percent": {"r²SCAN+rVV10": 0, "PBEsol": 0, "RPBE": 0, "LDA": 0}}, "the step along [011]": {"vicinal_faces": ["(3 -1 1)", "(5 -1 1)", "(7 -1 1)", "(11 -1 1)"], "terraces'_widths_in_PBEsol_ang": [4.1, 6.8, 9.5, 14.9], "energies_meV_per_ang": {"r²SCAN+rVV10": [91.4, 75.8, 72.7, 76.5], "PBEsol": [94.6, 79.8, 76.4, 79.5], "RPBE": [65.6, 52.3, 49.5, 52.3], "LDA": [100.3, 84.5, 80.8, 82.9]}, "each_one's_largest_change_in_PBEsol_on_a_thinner_slab_or_a_coarser_k_mesh_meV_per_ang": [5.7, 1.9, 3.1, 5.9], "fitted_lone_step's_energy_meV_per_ang": {"r²SCAN+rVV10": "71.5 ± 8.0", "PBEsol": "75.0 ± 7.9", "RPBE": "48.2 ± 6.9", "LDA": "78.7 ± 7.9"}, "fitted_strength_of_repulsion_meV_ang": {"r²SCAN+rVV10": "316 ± 122", "PBEsol": "310 ± 116", "RPBE": "283 ± 106", "LDA": "345 ± 111"}, "sides_that_symmetry_makes_alike": 4, "share_of_the_island's_outline_percent": {"r²SCAN+rVV10": 100, "PBEsol": 100, "RPBE": 100, "LDA": 100}}}, "lowest_step": {"r²SCAN+rVV10": "the step along [011]", "PBEsol": "the step along [011]", "RPBE": "the step along [011]", "LDA": "the step along [011]"}, "ratios_of_energies_to_that_of_the step along [011]": {"the step along [010]": {"r²SCAN+rVV10": 1.75, "PBEsol": 1.76, "RPBE": 2.0, "LDA": 1.78}}, "island's_greatest_width_divided_by_its_least": {"r²SCAN+rVV10": 1.41, "PBEsol": 1.41, "RPBE": 1.41, "LDA": 1.41}, "bulk_lattices_ang": {"r²SCAN+rVV10": {"a": 3.848}, "PBEsol": {"a": 3.835}, "RPBE": {"a": 3.888}, "LDA": {"a": 3.826}}, "doubts": ["Some of these results are doubtful; see the notes after them."], "notes_on_the_results": {"doubts": ["Of the (11 -1 1) face: A numerical check moves PBEsol's 216 meV by 24 meV, so the values may be off by about as much."]}, "run_times": ["r²SCAN+rVV10 fit of a bulk lattice, in VASP (1 atoms): 113 s on 16 vCPUs (AMD EPYC).", "PBEsol fit of a bulk lattice, in VASP (1 atoms): 34 s on 16 vCPUs (AMD EPYC).", "RPBE fit of a bulk lattice, in VASP (1 atoms): 33 s on 16 vCPUs (AMD EPYC).", "LDA fit of a bulk lattice, in VASP (1 atoms): 56 s on 16 vCPUs (AMD EPYC).", "PBEsol relaxation of a slab, in VASP, 19 runs (4 to 28 atoms): 52 to 1,375 s each on 16 vCPUs (AMD EPYC, Intel Xeon).", "r²SCAN+rVV10 single point of a slab, in VASP, 21 runs (4 to 28 atoms): 196 to 3,228 s each on 16 vCPUs (AMD EPYC, Intel Xeon).", "PBEsol single point of a slab, in VASP, 30 runs (4 to 28 atoms): 46 to 1,279 s each on 16 vCPUs (AMD EPYC, Intel Xeon).", "RPBE single point of a slab, in VASP, 16 runs (4 to 28 atoms): 70 to 772 s each on 16 vCPUs (AMD EPYC, Intel Xeon).", "LDA single point of a slab, in VASP, 21 runs (4 to 28 atoms): 51 to 908 s each on 16 vCPUs (AMD EPYC, Intel Xeon).", "PBEsol relaxation of a slab, in VASP, 8 runs (33 to 66 atoms): 317 to 1,095 s each on 32 vCPUs (AMD EPYC).", "r²SCAN+rVV10 single point of a slab, in VASP, 8 runs (33 to 66 atoms): 391 to 7,004 s each on 32 vCPUs (AMD EPYC, Intel Xeon).", "PBEsol single point of a slab, in VASP, 14 runs (33 to 66 atoms): 567 to 3,430 s each on 32 vCPUs (AMD EPYC, Intel Xeon).", "RPBE single point of a slab, in VASP, 6 runs (33 to 66 atoms): 546 to 3,250 s each on 32 vCPUs (AMD EPYC, Intel Xeon).", "LDA single point of a slab, in VASP, 7 runs (33 to 66 atoms): 607 to 3,099 s each on 32 vCPUs (AMD EPYC, Intel Xeon)."]}